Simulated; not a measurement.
{"formula": "Sc6Pt5Zn", "space_group": "Immm", "property": "electric field gradients and quadrupole couplings", "method": {"name": "r²SCAN", "program": "dft", "known_error": "In our tests on 74 crystals, 83 quadrupole couplings of various elements lay typically 10% from the measured ones, and within 25% four times in five, though small ones can be far off."}, "notes": ["Spin–orbit coupling is left out, which can move the gradients at and beside Pt. In our tests it moved some heavy elements' by next to nothing, and Bi's in Bi₂Se₃ by over half."], "caution": "Some of these results are doubtful; see the notes after them.", "structure": {"cell": {"a": 4.627, "b": 6.591, "c": 14.019}, "sites": [["Sc", "4g", 0, 0.2432, 0], ["Sc", "8l", 0, 0.2535, 0.3323], ["Pt", "2b", 0, 0.5, 0.5], ["Pt", "4i", 0, 0, 0.1753], ["Pt", "4j", 0.5, 0, 0.3445], ["Zn", "2c", 0.5, 0.5, 0]], "relaxed_in": "r²SCAN", "starting_structure": "a calculated one from the Alexandria database"}, "values": {"sites": null}, "ground_state": {"method": "r²SCAN", "program": "dft", "energy_above_hull_meV_per_atom": 6, "magnetic_order": "none"}, "notes_on_the_results": {"notes": ["The gradients are for atoms at rest. Vzz is the tensor's principal value of largest size, in 10²¹ V/m², and η its asymmetry. A site's number counts its element's sites in the structure's order. None is given as a value, since a gradient at Pt didn't settle.", "At Pt1, Vzz = −14.2 along b and η = 0.36. A coarser mesh of k-points changes it by 6%.", "The gradient at Pt2 didn't settle, since its Vzz of about +0.73 changes by 0.43 on a coarser mesh of k-points.", "At Pt3, Vzz = +6.88 along b and η = 0.49.", "By Löwdin's projections, Pt1's d orbitals hold 9.05 electrons, and dxy + dx²−y² − (dxz + dyz)/2 − dz² is +0.03, with z along the axis of Vzz; Pt3's d orbitals hold 9.03 electrons, and dxy + dx²−y² − (dxz + dyz)/2 − dz² is −0.01, with z along the axis of Vzz. These counts move charge from anions to cations, so they compare only between sites with like neighbours, and to about 0.03 electron. A positive imbalance makes Vzz more positive, but uneven p orbitals, which aren't counted, often outweigh it.", "Vzz at other sites: Sc1 +1.00 (with η = 0.92, so of unsure sign), Sc2 +1.29, Zn −0.51.", "At another element's site that isn't called unsure, a coarser mesh of k-points may change the gradient by up to a quarter, or by 0.04 × 10²¹ V/m² where it is small."]}, "run_times": {"this_property": ["r²SCAN single point with electric field gradients, 2 runs (12 atoms, 800 eV cutoff): 13 s (432 k-points) and 42 s (960 k-points) on 16 vCPUs (AMD EPYC).", "r²SCAN single point (12 atoms, 432 k-points): 14 s on 16 vCPUs (AMD EPYC).", "Together these used 18 vCPU-minutes."]}}